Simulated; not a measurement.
{"fragment": "CH3C(CH2)CH3", "formula": "C4H8", "face": "β-Mo₂N(001)", "about": "Part of a network of reactions for the thermal atomic layer deposition of Mo2N on itself. The slab was cut from the crystal at rev-vdW-DF2's lattice (a = 4.244, c = 7.987 Å), and is 10.3 Å thick, with its lowest 67% of atoms held and Mo and N outermost. In rev-vdW-DF2 it had the lowest surface energy of 12 endings with the film's own formula, of 8 low-index faces that aren't polar, each in its smallest cell. In rev-vdW-DF2's tests of this slab with Cl, CO and an adatom, a finer k-mesh than the energies' moved an energy of adsorption by up to 0.03 eV (1.3%), a wider cell (where the site was the same) by 0.01 eV (0.4%), and more held layers by 0.01 eV (0.6%), where the percentages are of those energies' mean size. In rev-vdW-DF2 3.5% of the bulk crystal's phonon modes are imaginary, down to 125i cm⁻¹, so it may distort, though this slab didn't. By that functional's static energies this ending would take up more N wherever the film is stable, so a lone fragment here binds to a face that would probably be partly covered. Vibrations are taken on a rigid slab, so by the reduced mass the stretch of a bond to one of its N, other than H's, can be a quarter or more too low. The film is taken to be this form of the crystal, though it may grow in another, or be amorphous.", "method": "Plane-wave PAW DFT. rev-vdW-DF2 made the structures and vibrations, from starts that learned potentials proposed, and r²SCAN+rVV10, optB88-vdW and RPBE are single points on those structures. optB88-vdW is close kin to rev-vdW-DF2, so their agreement shows little, and RPBE has no dispersion, so it binds large fragments too weakly. A star marks what is adsorbed. Each fragment is alone in its cell on a clean face, where a film that grows is crowded and rough. Energies are electronic, with no zero-point energy unless they say so. The slab is Mo72N36, with its lowest 72 atoms held, in a cell of 1.08 nm² by 27.5 Å, with a dipole correction. Its k-mesh is 2×2 shifted for structures and 3×3 shifted for energies, which are extrapolated from a Gaussian smearing of 0.2 eV. Each energy had a search for lower electronic states. rev-vdW-DF2's also tested for a magnet, and the other methods have spin only where it found one. Free molecules and solids were relaxed in rev-vdW-DF2 too, in cells and meshes of their own, and each method has one cutoff for them and the slab. Atoms count as bonded within 1.22 times the sum of their covalent radii plus 0.1 Å, and hollows of different stacking aren't told apart. Wavenumbers are with the slab held still, so by the reduced mass the stretch of a bond to one of its atoms is too low, by up to about half where that atom is much the lighter.", "search": "The learned potential PET-MAD relaxed 112 starts, which were made by docking it at random sites. It then tried 64 changes to the lowest. Another learned potential relaxed 144 more starts. DFT relaxed 5 of the proposed structures.", "known_errors": ["Against 9 binding energies of H, O and small molecules on Ru, Rh and Ir, derived from measurements, the mean absolute error was 0.33 eV (29% of the mean size) in rev-vdW-DF2, 0.49 (43%) in r²SCAN+rVV10, 0.33 (29%) in optB88-vdW and 0.29 (25%) in RPBE. In rev-vdW-DF2, all of them were too strong. RPBE's error is mostly that of NH₃ and two alkanes, which it binds too weakly or not at all. In rev-vdW-DF2, 7 differences between them of over 0.2 eV (0.61 on average) were 25% off, and 100% had the right sign. So rev-vdW-DF2 missed our pass mark (0.2 eV and 25%, with differences under 50% off and 85% right in sign). Trends between faces are barely tested. No measured case had a halogen, a precursor or a large ligand, or was on Mo or a compound.", "A random 75 early fragments were searched again, about three times as hard and from another seed. In rev-vdW-DF2 that found a state over 0.1 eV lower (3% of a mean formation energy) in 6 of them, by at most 0.8 eV. The larger ones among them had had about 50 to 65 starts on PET-MAD, where later ones have 112."], "adsorption_energy_eV": {"reaction": "CH3C(CH2)CH3(g) → CH3C(CH2)CH3*", "rev-vdW-DF2": -1.43, "r²SCAN+rVV10": -1.68, "optB88-vdW": -1.44, "RPBE": -0.12, "range": "1.56 eV, 134% of their mean size (0.25 eV without RPBE)", "signs": "agree"}, "formation_energy_eV": {"reaction": "4 CH4(g) → CH3C(CH2)CH3* + 4 H2(g)", "rev-vdW-DF2": 1.86, "r²SCAN+rVV10": 2.02, "optB88-vdW": 1.83, "RPBE": 3.56, "range": "1.73 eV, 75% of their mean size (0.19 eV without RPBE)", "signs": "agree"}, "desorption": {"about": "Whole, by detailed balance with an ideal gas, assuming that every collision sticks with no barrier, on 15 sites a nm². It may react sooner. The adsorbate's atoms vibrate harmonically on a rigid slab, with imaginary modes and those under 50 cm⁻¹ raised to that, which understates the entropy of what is loosely bound.", "°C": [200, 300, 400], "rev-vdW-DF2_zero_point_change_on_adsorbing_eV": -0.02, "free_energy_of_adsorption_at_10_Pa_eV": {"rev-vdW-DF2": [-0.14, 0.13, 0.39], "r²SCAN+rVV10": [-0.4, -0.13, 0.14], "optB88-vdW": [-0.15, 0.11, 0.38]}, "log10_rate_constant_per_s": {"rev-vdW-DF2": [2.5, 5.1, 6.9], "r²SCAN+rVV10": [-0.2, 2.9, 5.0], "optB88-vdW": [2.4, 5.0, 6.8], "range": [2.7, 2.2, 1.9]}, "unbound_at_this_structure_or_too_weakly_bound_for_a_rate_in": ["RPBE"]}, "in_rev-vdW-DF2": {"bonded": "C to 1 Mo (×2)", "bonds_to_the_slab_Å": {"C1–Mo(s)": [2.29], "C4–Mo(s)": [2.32]}, "own_bonds_Å": {"C1–C4": 1.43, "C4–C5": 1.51, "C4–C9": 1.51}, "bader_charge_e": -0.43, "bader_charges_e": {"C1": -0.23, "C4": -0.14, "C5": -0.01, "C9": -0.02}, "work_function_eV": {"clean": 4.15, "with_it": 3.74}, "d_band_centre_of_the_bonded_atoms_when_clean_eV": -0.35, "largest_move_of_a_slab_atom_Å": 0.11, "wavenumbers_cm-1": "87 96 107 198 216 234 272 326 371 401 459 700 778 843 911 915 966 985 1011 1218 1305 1321 1331 1397 1399 1424 1459 1466 2724 2778 2880 2890 2918 2991 3014 3068", "poses_and_their_eV_above_it_on_the_structures_mesh": [["C to 1 Mo (×2)", 0.0], ["C to 2 Mo; H to 1 Mo; C to 1 Mo", 0.1], ["C to 1 Mo (×3); H to 1 Mo", 0.2], ["C to 2 Mo; H to 1 Mo (×3); C to 1 Mo (×3)", 0.23]], "structure_Å": "C1 0.00 0.00 2.06; H2 -1.03 -0.19 2.39; H3 0.37 0.99 2.33; C4 0.92 -1.09 1.99; C5 0.42 -2.46 2.41; H6 -0.66 -2.57 2.29; H7 0.95 -3.30 1.87; H8 0.66 -2.66 3.47; C9 2.37 -0.87 2.35; H10 2.50 -0.71 3.44; H11 2.81 0.06 1.90; H12 3.00 -1.74 2.08; Mo(s) 0.32 -0.45 -0.16"}, "run_times": ["a search for a fragment's poses with the learned potential PET-MAD (120 atoms): 1,008 s on 16 vCPUs (Intel Xeon).", "relaxations with a learned potential, and not DFT (120 atoms): 23 s on one shared H100.", "rev-vdW-DF2 relaxation of a slab, 6 runs (108 to 120 atoms): 56 to 735 s each on 16 vCPUs (AMD EPYC, Intel Xeon).", "rev-vdW-DF2 single point on a slab, with a search for lower electronic states, 4 runs (108 to 120 atoms): 31 to 1,487 s each on 16 vCPUs (AMD EPYC, Intel Xeon).", "r²SCAN+rVV10 single point on a slab, with a search for lower electronic states, 2 runs (108 to 120 atoms): 227 to 395 s each on 16 vCPUs (AMD EPYC, Intel Xeon).", "optB88-vdW single point on a slab, with a search for lower electronic states, 2 runs (108 to 120 atoms): 95 to 201 s each on 16 vCPUs (Intel Xeon).", "RPBE single point on a slab, with a search for lower electronic states, 2 runs (108 to 120 atoms): 75 to 122 s each on 16 vCPUs (AMD EPYC, Intel Xeon).", "rev-vdW-DF2 force constants of an adsorbate by finite differences in the DFT code, 2 runs (120 atoms): 664 to 1,366 s each on 16 vCPUs (AMD EPYC, Intel Xeon)."]}